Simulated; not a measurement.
{"formula": "Ti4Ru5Zn", "space_group": "P4/mmm", "property": "optical response and colour of a metal", "method": {"name": "r²SCAN", "program": "dft", "known_error": "In our tests on 21 metals, its reflectance near 633 nm missed the measured one by 4 percentage points in the median, but by 19 to 28 in copper, TiN and AuAl₂, and in an earlier test by 38 in VN."}, "notes": ["The spectrum is that of independent particles, without local fields or spin–orbit coupling. The free electrons' damping isn't calculated, but taken as 0.1 eV. The transitions between bands are smeared by 0.1 eV, and their lifetimes, which would smooth peaks and dips, are left out.", "A reflectance is a flat surface's at normal incidence, and the colour is that of its mirror reflection in daylight. They and ε are means over polarisations. The film is free-standing and has that mean ε, and the sunlight is AM1.5G. The sphere is far smaller than the wavelength, and a value for a range is a mean over photon energy.", "The lowest plasmon is taken as the first energy at which ε₁ rises through zero with an ε₂ under 2, or under 5 if that zero is sharp. The strongest peak of energy loss can lie far higher. Over 8 eV ε₁ often grazes zero, so the plasmon can be many eV wide, and another zero could have counted. Its energy hasn't been tested against measurement."], "structure": {"cell": {"a": 3.066, "c": 15.115}, "sites": [["Ti", "2g", 0, 0, 0.1028], ["Ti", "2g", 0, 0, 0.308], ["Ru", "1c", 0.5, 0.5, 0], ["Ru", "2h", 0.5, 0.5, 0.2004], ["Ru", "2h", 0.5, 0.5, 0.3996], ["Zn", "1b", 0, 0, 0.5]], "relaxed_in": "r²SCAN", "starting_structure": "a calculated one from the Alexandria database"}, "values": {"unscreened_plasma_energy_of_free_electrons_eV": 4.65, "least_unscreened_plasma_energy_over_polarisations_eV": 4.4, "polarisation_of_plasmon_and_onset": "none, as they are those of the mean ε", "lowest_plasmon_eV": 11.49, "interband_onset_eV": null, "reflectance_percent": {"450 nm": 60, "550 nm": 59, "633 nm": 56, "650 nm": 55}, "permittivity_at_633_nm": {"ε1": 23, "ε2": 31}, "interband_ε2": {"0.5 eV": 28, "0.75 eV": 16, "1 eV": 9.6, "1.25 eV": 12, "1.5 eV": 21, "2 eV": 31, "3 eV": 30, "5 eV": 13}, "colour_CIELAB": {"L*": 81, "a*": -1, "b*": -1, "C*": 2}, "sunlight_absorbed_by_an_opaque_piece_percent": 44, "daylight_through_a_10_nm_film_percent": 11, "width_of_hyperbolic_range_eV": 0.0, "absorption_of_a_small_sphere_in_water_um2_per_um3": {"400 to 700 nm": 6.7, "700 to 1350 nm": 3.8}, "mean_interband_ε2_from_800_to_2500_nm": 15}, "ground_state": {"method": "r²SCAN", "program": "dft", "energy_above_hull_meV_per_atom": 2, "magnetic_order": "none"}, "notes_on_the_results": {"notes": ["The free electrons' plasma energy is 4.65 eV (4.8 across c and 4.4 along c). The mean ε₁ first rises through zero at 0.97 eV, but with an ε₂ of 12 that is too damped to count as a plasmon. The lowest zero that is sharp, or has little loss, is the plasmon at 11.49 eV.", "Up to 8 eV, the mean ε₂ of the transitions between bands has a local peak of 36 at 2.3 eV. It is already over 1 at 0.3 eV, the lowest energy that is looked at, so no onset is given. A clear window, in which it stays under 1 just above the plasmon, is looked for only where the plasmon lies under 5 eV.", "At 633 nm, depending on the polarisation, it reflects 57% across c and 53% along c, a contrast of 4 points.", "Between 0.5 and 5 eV, a small sphere of it in water absorbs with its most prominent peak at 0.96 eV, where its cross-section for each volume is 7.8 μm² per μm³ and ε is 0.22 + 12i for the polarisation that absorbs most. By 5 eV that cross-section has risen further, to 38. The sphere's plasmon needs ε₁ near −3.5 and a small ε₂.", "From 2.88 eV to 3.05 eV, ε₁ is negative for one polarisation and positive for another. But to count as hyperbolic it has to be larger in size than ε₂ in both, and no such range is 0.05 eV wide. Within that stretch it comes nearest at 3.00 eV, where ε is −0.37 + 28i across c and 0.52 + 33i along c."]}, "run_times": {"this_property": ["r²SCAN single point with independent-particle optics (10 atoms, 392 k-points, 161 bands, k·p interpolation between the k-points): 2.3 min on 4 vCPUs (AMD EPYC)."]}}